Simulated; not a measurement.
{"formula": "TiS", "space_group": "P6_3/mmc", "property": "phonon-limited electrical resistivity", "method": {"name": "Harmonic phonons and their coupling to the electrons by linear response in r²SCAN, without spin–orbit coupling, and then the Boltzmann equation, whose result our own script scales to the converged plasma energy", "program": "dft", "known_error": "In our tests it gave 0.35 to 1.6 times the measured resistivities of 37 compounds, and typically 0.85 times."}, "notes": ["The mesh of phonons stands for a supercell 13 Å wide. The electrons' smearing of 0.4 eV, with which the phonons were calculated, can hide a weak charge-density wave. For the sums over the Fermi surface, the phonons and their coupling were interpolated onto a much denser mesh.", "The resistivity that is given without an axis is the inverse of the conductivity's mean over directions, the mean free path is a mean too, and the plasma energy a root mean square.", "In our tests on 20 superconductors, λ in r²SCAN was typically 1.5 times the value inferred from experiment.", "The remaining notes are on the crystal's structure and ground state.", "A real form can lie above another if it is made at high pressure or temperature. DFT can also misrank two forms, as r²SCAN puts rutile above anatase, and hcp Co above bcc."], "caution": "Some of these results are doubtful; see the notes after them.", "structure": {"cell": {"a": 3.266, "c": 6.418}, "sites": [["Ti", "2a", 0, 0, 0], ["S", "2c", "1/3", "2/3", 0.25]], "relaxed_in": "r²SCAN", "starting_structure": "a measured one from the Crystallography Open Database"}, "values": {"resistivity_300K_microohm_cm": 51, "resistivity_by_axis_300K_microohm_cm": {"a": 54, "c": 46}, "resistivity_rise_300K_percent_per_K": 0.39, "resistivity_77K_microohm_cm": 5.5, "resistivity_of_8nm_wire_along_best_of_three_axes_300K_microohm_cm": 60, "current_weighted_mean_free_path_300K_nm": 3.6, "drude_lifetime_300K_fs": 8.5, "electronic_thermal_conductivity_by_wiedemann_franz_300K_W_per_m_K": 14, "plasma_energy_eV": 3.4, "plasma_energy_by_axis_eV": {"a": 3.4, "c": 3.4}, "root_mean_square_fermi_speed_1e6_m_per_s": 0.27, "states_of_both_spins_at_fermi_level_per_eV_per_atom": 0.86, "electron_phonon_coupling_lambda": 0.56, "transport_electron_phonon_coupling": 0.6, "phonon_energy_below_which_half_of_the_transport_coupling_lies_meV": 23, "phonon_energy_below_which_half_of_the_resistivity_at_77K_lies_meV": 18}, "ground_state": {"method": "r²SCAN", "program": "dft", "energy_above_hull_meV_per_atom": 65, "magnetic_order": "none"}, "notes_on_the_results": {"notes": ["The density of states is averaged over much less than 0.1 eV, and a mean over that range differs from it.", "In μΩ cm, the resistivity is 1207 times the transport coupling, λ_tr, over the square of the plasma energy in eV, times 0.91 for how fully 300 K excites the phonons, and times 0.87 for the rest: the current favours the states that scatter least, and the bands change within kT of the Fermi level. The rise with temperature and the value at 77 K are by Ziman's formula, which at 77 K lay 10 to 80% above the full Boltzmann equation in our tests.", "The wire is a square one along c, the best of three directions at right angles, whose walls scatter every electron diffusely. Wires in other directions may differ: in our two tests on cubic metals, they gave up to 7% more in NiAl, and about twice as much in ReO₃.", "The mean free path isn't scaled to the converged plasma energy, and its convergence with the mesh for the Fermi surface wasn't checked. With an eighth of the points on the mesh for the Fermi surface, the resistivity comes out 4% higher, and changes by up to 5% along single directions, and the wire's differs by 14%. The full mesh's density of states is within 3% of the converged one. The phonons' own mesh wasn't refined.", "The Fermi level lies on a narrow peak, where the density of states is 44% above its mean over about 0.2 eV either way. The smeared phonons don't feel that peak, and scattering would wash it out, so λ may be too high. Spin fluctuations are left out, and if they are strong here they would add to the resistivity.", "The remaining notes are on the crystal's structure and ground state.", "The crystal lies 65 meV per atom above another structure of this formula, one from the Materials Project in space group P-6m2."]}, "run_times": {"this_property": ["r²SCAN single point (4 atoms, 196 k-points): 5 s on 4 vCPUs (AMD EPYC).", "r²SCAN relaxation (4 atoms, 864 k-points, 4 steps): 9 s on 4 vCPUs (AMD EPYC).", "r²SCAN relaxation (4 atoms, 4,400 k-points, 4 steps): 7 s on 16 vCPUs (AMD EPYC).", "r²SCAN DFPT electron–phonon coupling with its ground state, Boltzmann resistivity and Eliashberg equations (4 atoms, 864 k-points, 32-point q-mesh, 16,384-point fine k- and q-mesh): 18 min on 16 vCPUs (AMD EPYC).", "Together these used 4.8 vCPU-hours."]}}